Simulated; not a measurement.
{"formula": "ScInSeS", "space_group": "R3m", "property": "effective masses", "method": {"name": "r²SCAN without spin–orbit coupling or phonons, as the bare bands' conductivity masses, averaged over each edge's carriers at 300 K", "program": "The DFT code and BoltzTraP2 26.3.1", "known_error": "In our tests against HSE06 with spin–orbit coupling, r²SCAN's mean masses were 8% off for the electrons of 12 semiconductors and 13% off for the holes of nine, which were mostly too light."}, "notes": ["A carrier's mass is the harmonic mean over directions.", "The distance to the next band is the least at one k-point, among the states within 0.1 eV of the edge.", "Spin–orbit coupling on its heavy atoms can change the masses markedly.", "Coordinates of k are in the reciprocal axes of the conventional cell."], "values": {"electron_mass_mₑ": 0.54, "electron_masses_by_direction_mₑ": {"in the ab plane": 0.54, "along c": 0.55}, "electron_density_of_states_mass_mₑ": 1.8, "effective_density_of_conduction_states_at_300_K_per_cm3": 6.1e+19, "conduction_bottom_at": "zone-boundary point k = (0, 0.5, 1)", "distance_to_the_next_conduction_band_eV": 0.67, "hole_mass_mₑ": 0.34, "hole_masses_by_direction_mₑ": {"in the ab plane": 0.86, "along c": 0.16}, "hole_density_of_states_mass_mₑ": 0.48, "effective_density_of_valence_states_at_300_K_per_cm3": 8.4e+18, "valence_top_at": "zone-boundary point k = (0, 0, 1.5)", "distance_to_the_next_valence_band_eV": 0.92}, "structure": {"cell": {"a": 3.826, "c": 23.151}, "sites": [["Sc", "3a", 0, 0, 0], ["In", "3a", 0, 0, 0.1696], ["Se", "3a", 0, 0, 0.5954], ["S", "3a", 0, 0, 0.3896]], "relaxed_in": "r²SCAN", "starting_structure": "a calculated one from the Alexandria database"}, "ground_state": {"method": "r²SCAN", "program": "dft", "energy_above_hull_meV_per_atom": 78, "magnetic_order": "none"}, "notes_on_the_results": {"notes": ["The remaining notes are on the crystal's structure and ground state.", "At its size, the gap in r²SCAN is typically 20 to 40% too narrow, by our tests, and can be under half the real one."]}, "run_times": {"this_property": ["r²SCAN single point with band energies, 6 runs (4 atoms, 256 k-points): from 12 s (bands at 66 k-points) to 16 s (bands at 254 k-points) on 4 vCPUs (AMD EPYC), summing to 85 s.", "BoltzTraP2, band interpolation and Boltzmann transport (4 atoms, 2 bands, 723 irreducible k-points): 42 s on 4 vCPUs (Intel Xeon).", "Together these used 8.5 vCPU-minutes."]}}